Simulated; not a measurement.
{"formula": "Ca2YSn9", "space_group": "P4/mmm", "property": "orbital make-up of the electronic states", "method": {"name": "r²SCAN, with Löwdin's projections of the states", "program": "our DFT code", "known_error": "In our tests on 61 crystals, our DFT code and VASP agreed within 0.05 eV on a centre and 1 point on a share nine times in ten, but another choice of orbitals often changes a share by 10 to 60% of itself, and typically moves a centre by 0.1 eV, or by 0.3 for an early metal's d and 0.7 for a metal's p."}, "notes": ["Our DFT code projects the states on free atoms' orbitals, made orthogonal by Löwdin's method, and our own script averages over energy, so counts and shares are approximate.", "A shell's centre is the mean energy of the middle 80% of its filled states, over all its element's atoms, and its marks are the means around their 10% and 90% points. Its count includes its share of the bonds, so a formally empty shell has one too.", "Energies are from the Fermi level, and states are counted down to −17 eV. A shell may have gaps between its marks, so its centre is a mean and needn't be a level. Weight in a distant band can pull a mark far out, and the centre too.", "Densities of states are of both spins, and are converged to about 5%, except beside narrow peaks and in dips. Those at the Fermi level are averaged over about 0.1 eV, so beside a steep edge they take in its tail.", "The rest of the states lies in shells that aren't named, such as most elements' outer s, or in no orbital, as between the atoms. Most metals' empty p shells aren't projected on, so their neighbours' counts and shares take in part of that weight.", "The empty d shell of Ca is projected on for the shares, and not for the counts.", "The d shells of Ca and Y are wide enough to take in part of the neighbours' states, so their weight in the filled states and at the Fermi level can be too high.", "These states are calculated without spin–orbit coupling, which would split Sn 5p.", "The remaining notes are on the crystal's structure and ground state.", "r²SCAN puts grey tin, the reference for Sn, about 0.1 eV per atom too far below white tin, the metal (against the real difference in Mehl et al., arXiv:2010.07168). So a metal's formation energy can be about 0.1 eV too high for each Sn atom, as our fit to measured intermetallics also finds, with a wide scatter. That changes its energy above the hull only where elemental Sn is a competing phase."], "values": {"filled_shells": {"Y 4d": {"electrons_per_atom": 2.2, "centre_eV": -2.91, "lower_mark_eV": -7.6, "upper_mark_eV": -0.6}, "Sn 5s": {"electrons_per_atom": 1.6, "centre_eV": -7.06, "lower_mark_eV": -9.9, "upper_mark_eV": -2.2}, "Sn 5p": {"electrons_per_atom": 2.7, "centre_eV": -3.11, "lower_mark_eV": -7.8, "upper_mark_eV": -0.8}}, "states_at_the_fermi_level_per_eV_per_atom": 0.38, "mean_states_per_eV_per_atom_in_ranges_from_the_fermi_level": {"−1.5 to 0 eV": 0.42, "−0.3 to 0 eV": 0.28, "0 to 0.3 eV": 0.55, "0 to 1.5 eV": 0.53}, "shares_at_the_fermi_level_percent": {"Sn 5p": 63, "Sn 5s": 12, "Ca 3d": 10, "Y 4d": 10, "the rest": 5}, "states_at_the_fermi_level_per_eV_per_atom_of_its_element": {"Ca 3d": 0.23, "Y 4d": 0.46, "Sn 5s": 0.061, "Sn 5p": 0.32}}, "structure": {"cell": {"a": 4.719, "c": 14.155}, "sites": [["Ca", "2g", 0, 0, 0.3318], ["Y", "1a", 0, 0, 0], ["Sn", "1c", 0.5, 0.5, 0], ["Sn", "2e", 0, 0.5, 0.5], ["Sn", "2h", 0.5, 0.5, 0.3346], ["Sn", "4i", 0, 0.5, 0.1659]], "relaxed_in": "r²SCAN", "starting_structure": "a calculated one from the Alexandria database"}, "ground_state": {"method": "r²SCAN", "program": "our DFT code", "energy_above_hull_meV_per_atom": 55, "magnetic_order": "none"}, "notes_on_the_results": {"notes": ["Within 1.5 eV of the Fermi level the density of states, per eV and atom and averaged over about 0.1 eV, is highest (0.60) at +0.25 eV. Within 1.5 eV of the Fermi level it is lowest (0.25) at −0.30 eV."]}, "run_times": {"this_property": ["Our DFT code, r²SCAN single point with density of states, 2 runs (12 atoms, 192 k-points, 980-point k-mesh for the density of states): 17 to 19 s each on 16 vCPUs (AMD EPYC).", "Of these, the runs added for the analysis of the shells (methods run: r²SCAN) used 5.1 vCPU-minutes.", "Of these, the runs added for the analysis of the Fermi level (methods run: r²SCAN) used 4.5 vCPU-minutes.", "A calculation may also rest on runs that weren't added for it."]}}